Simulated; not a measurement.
{"conductor": "Cu (fcc)", "grain_boundary": "asymmetric 51.7° boundary (6 -8 5)/(2 0 -1) (Σ25)", "series": ["Asymmetric high-angle grain boundaries in Cu (fcc)", "The asymmetric 51.7° boundary (6 -8 5)/(2 0 -1) (Σ25) in cubic conductors"], "method_of_the_energies": "Plane-wave PAW DFT in our DFT code, at 0 K, without vibrations or spin–orbit coupling. The periodic cell has 189 atoms, and two boundaries about 15 Å apart, which an inversion makes alike. r²SCAN relaxed its atoms (to 0.015 eV/Å, on a coarser mesh, and without the program's test for saddles) and its third vector. The energies are single points on a mesh of 128 k-points in the whole zone, in 2 layers along the normal, with a Gaussian smearing of 0.15 eV extrapolated to none, and with the search for lower electronic states on. Those in PBEsol and RPBE are on r²SCAN's structures, scaled evenly to each method's own bulk volume. The plane waves fade out smoothly around 450 eV in r²SCAN, 450 eV in PBEsol and 450 eV in RPBE. The boundary's energy is the excess over the perfect crystal, on the same k-points in the plane, so that much of their error cancels.", "method_of_the_resistance": "Landauer transmission at zero bias between two semi-infinite perfect crystals, from plane-wave PAW DFT in our DFT code, in r²SCAN, PBEsol and LAK (the meta-GGA of Lebeda, Aschebrock and Kümmel), all on one structure. The junction's potential comes from a slab of 286 atoms, with about 15 Å or more of each crystal, k-points that span 38 Å or more, a Gaussian smearing of 0.1 eV and no search for lower electronic states. Each crystal's potential comes from a bulk run of its own. The plane waves fade out smoothly around 450 eV in r²SCAN, 360 eV in PBEsol and 570 eV in LAK. The conductance per area, G, is averaged over the electrons' energies at 300 K, with the atoms at rest, and is summed over 72 inequivalent k-points in r²SCAN, on a fixed mesh of 14×10. With G₁ and G₂ the perfect crystals' ballistic conductances, the specific resistance is 1/G − (1/G₁ + 1/G₂)/2, a formula that takes the arriving electrons' directions to be randomised. 1 fΩ m² is 10⁻¹⁵ Ω m². The junction is one boundary of the periodic cell, cut midway to the next on each side, and not relaxed again. The program's second, refined self-consistent run was left out.", "structure_found_by": "Learned potentials only proposed the structures. 2 independent searches, and one more from their best, made 2,716 trials on the learned NEP89 and PET-MAD-XS, many with annealing, that varied the grains' slide and the boundary's number of atoms. The learned PET-MAD ranked the best. r²SCAN relaxed 5 candidates, and this is the lowest that ended soundly, as the relaxation's mesh ranked them. No larger repeat was tried, and the search kept the boundary to a layer about 10 Å thick.", "tests": "These tests began from our usual meshes, which have a single layer of k-points along the normal. We tested one randomly drawn high-angle boundary in each of nine conductors, in r²SCAN. Grains about 1.7 times as thick changed the energy by at most 3%. Outside MoSi2, they changed the resistance by 4% in Cu and by under 2% in the rest. In six, 18 Å of each crystal in place of 11, and a finer sum over k-points, each changed the resistance by under 1%. MoSi2's changed by 7% with a longer slab and by 2% with a finer sum. Searches twice as long, from other seeds, changed the energy by at most 1.9% for eight boundaries in elemental metals and eight in compounds, but two of their resistances by 5 and 9%. For one boundary each in CoAl, RhAl, IrAl, NiSi and NiSi2, 22 Å of each crystal in place of 15 changed the resistance by at most 0.4%, though a crystal's potential had strayed by up to 0.5 eV. On 15 ordered grain boundaries in 11 conductors, 25 Å of each crystal in the slab changed the resistance by at most 0.5%. As a second code, SIESTA with TBtrans repeated 21 of our smaller general boundaries and faults in PBEsol, on the same structures and by the same formula. Of those, 9 had guests, and all were drawn at random. Our DFT code's whole resistance differed from SIESTA's by a median 0.9%, and by at most 19%.", "lab_check": "This method missed its lab check. As a share of what measured polycrystals show for each boundary crossed, which is itself uncertain by up to twofold, the median resistance of three to five clean general boundaries was about 110% in Al, 30% in Cu and 30% in Ni. Against less certain measurements it was about 110% in Ag, 50% in Au and 90% in Mo. In Zn the search gave too few boundaries to compare. Earlier studies by this method missed too, as real boundaries in bulk metals resisted more than the calculated ones. These energies haven't been compared with measurements.", "geometry": {"chosen": "At random, from the boundaries with unlike planes on the two sides that fit a small periodic cell, are turned by over 15° and lie over 10° from a symmetric one, leaving out those near Σ3 to Σ11. It stands for a general boundary, but isn't a draw from a real film's.", "lower grain": {"plane": "(6 -8 5)", "along_x": "[3 1 -2]"}, "upper grain": {"plane": "(2 0 -1)", "along_x": "[-1 3 -2]"}, "disorientation_deg": 51.7, "that_smallest_equivalent_rotation's_axis_from_the_boundary's_normal_deg": 59, "sigma": 25, "largest_strain_of_either_grain_in_the_plane_percent": 0.0, "r²SCAN_lattice_constants_A": [3.576, 3.576, 3.576]}, "energy_J_m2": {"r²SCAN": 0.9, "PBEsol": 0.94, "RPBE": 0.73}, "resistance": {"r²SCAN": {"specific_resistance_fOhm_m2": 0.184, "conductance_per_fOhm_m2": 0.9411, "perfect_crystal's_ballistic_conductance_per_fOhm_m2": {"lower grain": 1.12, "upper grain": 1.16}, "percent_of_channels_reflected": {"lower grain": 15.9, "upper grain": 18.7}, "percent_that_must_reflect_for_want_of_a_channel_at_the_same_wavevector_of_this_cell": {"lower grain": 3.0, "upper grain": 7.0}, "change_in_the_resistance_on_every_other_k_point_percent": 1.0}, "PBEsol": {"specific_resistance_fOhm_m2": 0.184, "conductance_per_fOhm_m2": 0.9416, "perfect_crystal's_ballistic_conductance_per_fOhm_m2": {"lower grain": 1.12, "upper grain": 1.16}, "percent_of_channels_reflected": {"lower grain": 15.8, "upper grain": 18.8}, "percent_that_must_reflect_for_want_of_a_channel_at_the_same_wavevector_of_this_cell": {"lower grain": 3.0, "upper grain": 7.0}, "change_in_the_resistance_on_every_other_k_point_percent": 0.7}, "LAK": {"specific_resistance_fOhm_m2": 0.189, "conductance_per_fOhm_m2": 0.9356, "perfect_crystal's_ballistic_conductance_per_fOhm_m2": {"lower grain": 1.12, "upper grain": 1.16}, "percent_of_channels_reflected": {"lower grain": 16.3, "upper grain": 19.0}, "percent_that_must_reflect_for_want_of_a_channel_at_the_same_wavevector_of_this_cell": {"lower grain": 3.0, "upper grain": 6.0}, "change_in_the_resistance_on_every_other_k_point_percent": 1.5}}, "its_range_across_methods_as_percent_of_their_mean": 2.8, "resistivity_that_one_such_boundary_across_a_line_every_10_nm_would_add_uOhm_cm": {"r²SCAN": 1.84, "PBEsol": 1.84, "LAK": 1.89}, "resistance_over_that_of_a_wall_that_scatters_every_electron_at_random": {"r²SCAN": 0.21, "PBEsol": 0.21, "LAK": 0.21}, "another_form_of_this_boundary": {"about": "In r²SCAN, the next form, as the relaxation's mesh ranked them.", "energy_J_m2": 0.91, "specific_resistance_fOhm_m2": 0.183}, "the_boundary": {"about": "In r²SCAN, against the perfect crystal with as many atoms. An atom is disturbed if its dozen or so nearest neighbours lie, as a root mean square, over 0.25 Å from their places on either side.", "repeat's_area_A2": 71.5, "excess_volume_A3_per_A2": 0.23, "disturbed_atoms_per_nm2": 40.6, "thickness_of_their_layer_A": 4.8, "change_in_pairs_within_3.05_A_per_nm2": {"Cu–Cu": -11.2}, "shortest_distances_A": {"Cu–Cu": {"here": 2.29, "in_the_bulk": 2.53}}, "roomiest_hole's_distance_to_its_atoms_A": {"here": 1.94, "in_the_bulk": 1.79}}, "structure": {"repeat_in_the_plane_A": [[6.6894, 0.0, 0.0], [0.9556, 10.6843, 0.0]], "lower_crystal": {"fills_the_heights_below_A": 0.0, "vectors_A": [[-6.6894, 0.0, 0.0], [-0.9556, -10.6843, 0.0], [2.3891, -0.812, 0.1599]], "atoms_A": [["Cu", 2.15, 0.406, -0.08]]}, "atoms_between_A": [["Cu", 5.486, 10.282, 0.086], ["Cu", 1.18, 9.468, 0.263], ["Cu", 3.566, 8.649, 0.446], ["Cu", 5.949, 7.845, 0.605], ["Cu", 1.646, 7.035, 0.745], ["Cu", 4.053, 6.221, 0.902], ["Cu", 6.452, 5.409, 1.049], ["Cu", 2.157, 4.594, 1.17], ["Cu", 4.56, 3.788, 1.323], ["Cu", 0.263, 2.963, 1.481], ["Cu", 2.654, 2.153, 1.637], ["Cu", 5.028, 1.344, 1.804], ["Cu", 0.726, 0.528, 1.982], ["Cu", 4.061, 10.396, 2.18], ["Cu", 6.429, 9.592, 2.339], ["Cu", 2.126, 8.787, 2.515], ["Cu", 4.525, 7.969, 2.721], ["Cu", 6.892, 7.165, 2.858], ["Cu", 2.601, 6.36, 2.948], ["Cu", 5.02, 5.556, 3.134], ["Cu", 0.726, 4.708, 3.257], ["Cu", 3.126, 3.917, 3.38], ["Cu", 5.514, 3.095, 3.538], ["Cu", 1.24, 2.273, 3.702], ["Cu", 3.606, 1.463, 3.891], ["Cu", 5.979, 0.652, 4.034], ["Cu", 2.627, 10.538, 4.252], ["Cu", 5.009, 9.704, 4.472], ["Cu", 7.354, 8.918, 4.593], ["Cu", 3.068, 8.111, 4.763], ["Cu", 1.15, 6.432, 5.035], ["Cu", 5.493, 7.309, 5.124], ["Cu", 3.548, 5.713, 5.134], ["Cu", 5.976, 4.85, 5.318], ["Cu", 1.732, 4.013, 5.47], ["Cu", 4.067, 3.243, 5.589], ["Cu", 6.522, 2.396, 5.712], ["Cu", 2.214, 1.619, 5.989], ["Cu", 4.583, 0.781, 6.125], ["Cu", 0.215, -0.01, 6.298], ["Cu", 3.548, 9.859, 6.515], ["Cu", 1.497, 8.108, 6.73], ["Cu", 5.936, 9.103, 6.957], ["Cu", 3.909, 7.471, 7.098], ["Cu", 4.457, 5.074, 7.241], ["Cu", 2.109, 5.718, 7.253], ["Cu", 7.0, 4.143, 7.434], ["Cu", 5.127, 2.638, 7.658], ["Cu", 6.291, 6.669, 7.786], ["Cu", 0.843, 1.757, 8.014], ["Cu", 2.743, 3.409, 8.057], ["Cu", 3.262, 0.95, 8.177], ["Cu", 1.904, 9.737, 8.399], ["Cu", 5.601, 0.378, 8.592], ["Cu", 4.262, 9.172, 8.876], ["Cu", 1.705, 7.243, 9.012], ["Cu", 5.48, 4.584, 9.235], ["Cu", 4.059, 6.692, 9.499], ["Cu", 1.2, 4.81, 9.585], ["Cu", 6.603, 8.819, 9.592], ["Cu", 4.554, 2.401, 9.885], ["Cu", 1.783, 0.575, 9.977], ["Cu", 0.337, 2.491, 10.367], ["Cu", 6.33, 6.537, 10.495], ["Cu", 3.382, 4.462, 10.518], ["Cu", 4.136, 0.11, 10.563], ["Cu", 2.434, 8.827, 10.624], ["Cu", 6.517, -0.007, 11.216], ["Cu", 4.779, 8.455, 11.287], ["Cu", 2.012, 6.432, 11.321], ["Cu", 2.75, 2.186, 11.426], ["Cu", 5.715, 4.219, 11.51], ["Cu", 7.157, 8.321, 12.082], ["Cu", 1.402, 4.107, 12.089], ["Cu", 4.33, 6.186, 12.094], ["Cu", 5.164, 1.876, 12.177], ["Cu", 3.282, 10.47, 12.226], ["Cu", 0.84, 1.717, 12.867], ["Cu", 5.672, 10.217, 12.937], ["Cu", 6.703, 5.998, 12.939], ["Cu", 2.87, 8.111, 12.969], ["Cu", 3.766, 3.848, 12.969], ["Cu", 1.361, 10.044, 13.696], ["Cu", 5.242, 7.897, 13.727], ["Cu", 2.384, 5.777, 13.742], ["Cu", 3.272, 1.484, 13.772], ["Cu", 6.175, 3.614, 13.8], ["Cu", 4.759, 5.562, 14.514], ["Cu", 0.94, 7.702, 14.521], ["Cu", 1.852, 3.417, 14.525], ["Cu", 5.664, 1.263, 14.55], ["Cu", 3.783, 9.812, 14.574], ["Cu", 1.356, 1.069, 15.306], ["Cu", 7.15, 5.346, 15.332], ["Cu", 6.171, 9.61, 15.34], ["Cu", 4.235, 3.191, 15.347], ["Cu", 3.34, 7.467, 15.374]], "upper_crystal": {"fills_the_heights_above_A": 15.739, "vectors_A": [[2.8669, 2.1369, 0.0], [-0.9556, 4.2737, 0.0], [-0.4778, -2.3505, 0.7995]], "atoms_A": [["Cu", 0.437, 5.337, 15.34]]}}, "run_times": ["r²SCAN relaxation of the bulk, in our DFT code (1 atoms): 6 s on 16 vCPUs (AMD EPYC).", "search for the boundary's low forms, on the learned potentials NEP89, PET-MAD-XS and PET-MAD, 3 runs: 1,860 to 1,933 s each on 32 vCPUs (AMD EPYC).", "r²SCAN relaxation of a form of the boundary, in our DFT code, 5 runs (184 to 189 atoms): 604 to 2,755 s each on 32 vCPUs (AMD EPYC, Intel Xeon).", "r²SCAN single points of the grains' perfect crystals, in our DFT code (1 atoms): 109 s on 16 vCPUs (Intel Xeon).", "r²SCAN single point of the bicrystal, in our DFT code, 2 runs (185 to 189 atoms): 111 to 119 s each on one H100.", "r²SCAN single points of the grains' perfect crystals, in our DFT code (1 atoms): 24 s on one H100.", "PBEsol relaxation of the bulk, in our DFT code (1 atoms): 6 s on 16 vCPUs (AMD EPYC).", "PBEsol single point of the bicrystal, in our DFT code (189 atoms): 72 s on one H100.", "PBEsol single points of the grains' perfect crystals, in our DFT code (1 atoms): 20 s on one H100.", "RPBE relaxation of the bulk, in our DFT code (1 atoms): 6 s on 16 vCPUs (AMD EPYC).", "RPBE single point of the bicrystal, in our DFT code (189 atoms): 74 s on one H100.", "RPBE single points of the grains' perfect crystals, in our DFT code (1 atoms): 18 s on one H100.", "r²SCAN transmission in our DFT code, 2 runs (284 to 286 atoms): 125 to 131 s each on one H100.", "PBEsol transmission in our DFT code (286 atoms): 106 s on one H100.", "LAK transmission in our DFT code (286 atoms): 185 s on one H100."]}